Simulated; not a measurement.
{"material": "amorphous Y₀.₆Hf₀.₄O₁.₄₆N₀.₁₆ on monolayer WS₂", "family": "amorphous insulators on monolayer channels", "design": {"channel": "WS2", "host": "Y", "guest": "Hf", "share": 0.4, "nitrogen": 0.1}, "what": "one periodic stack of partly crystallised Y₀.₆Hf₀.₄O₁.₄₆N₀.₁₆ and monolayer WS₂, with two interfaces", "formula": "Hf17W12Y25H8N7O65S24", "method": "A stack is periodic, with one perfect trigonal prismatic sheet of 12 formula units between the two faces of a film of the insulator. The film was melted and quenched alone by the learned potential PET-MAD, with every mass set to 25 u, and four hydrogens on each face, which extra anions balance (two H₂O in an oxide). Restraints kept it within 21 Å, the anions apart, and each hydrogen on an anion near its face. That potential, with D3's dispersion, laid the sheet on the film and set the stack's height. Then r²SCAN+rVV10 relaxed its atoms for up to about eight steps at Γ, and r²SCAN at one other k-point lined up the sheet and the film's middle by the potentials at their atoms. The insulator's edges are medians over 6 cells of the glass alone, which PET-MAD quenched and r²SCAN relaxed. They are from PBE0 with 1/ε∞ of exact exchange, in one snapshot of PET-MAD's zero-point and 300 K vibrations. The sheet is cut from the 2H crystal, as r²SCAN+rVV10 relaxes that. Its edges are the free sheet's in HSE06, each moved as spin–orbit coupling moves r²SCAN's. The code is our DFT code, but for the crystal, the spin–orbit shifts and the glass's ε∞, which are VASP's.", "check_against_measurements": {"summary": "This method failed its check, against 20 barriers for holes by photoemission on MoS₂ and WS₂ of one or more layers. A change of insulator was 1.31 eV off (root mean square), where 0.5 was allowed and predicting no change gives 1.28. The values were 1.0 eV off, and the worst, one each of TiO₂ and ZnO, 2.5 eV. Three changes of channel on silica were 0.95 eV off, against 0.57. Six conduction edges by internal photoemission were from 0.4 eV too low to 1.4 eV too high. These figures are from before hydrogen was tethered to the anions in the melt. The channel's gap, which the barrier for electrons subtracts, is unchecked, as are the density, the permittivity and the bonds.", "properties": {}}, "caveats": ["The barriers rest on the dipoles of the film's faces, which the potential and the assumed amount of hydrogen set, and the standard errors leave that out. The potential feels no long-range field, and nothing keeps a film unpolarised. So a stack's barriers are for the film's middle, between faces whose own can differ by 2 eV. An insulator that is grown on a sheet may meet it quite differently, and its screening of the sheet's gap isn't included.", "A stack has a gap if r²SCAN gives it over 0.3 eV at its one k-point. The others are averaged in, and the mean is unsound if they are the majority.", "By our own rule, a cell is partly crystallised if its cations' strongest Bragg peak is over half a perfect crystal's. Glassy ones have 0.15 to 0.4 of it, and some lie between.", "The hybrid's gaps of these glasses can miss those of real films by about 2 eV either way. Silica's is 9.9 eV against a measured 8.9 (Afanas'ev and Stesmans, 2000).", "The quick quench leaves defects in some films, such as molecules of water, or silicon with under four anions."], "against_photoemission": "This very pair wasn't compared. In the check's Y₂O₃ on monolayer WS₂, the barrier for holes is 1.40 eV below one group's measured value. Nitrogen moves the valence edge, and this design may miss by another amount.", "this_stack": {"electron_barrier_ev": 2.898, "hole_barrier_ev": 0.162, "r2scan_gap_at_one_k_point_ev": 1.235}, "mean_of_all_stacks": {"electron_barrier_ev": 2.778, "hole_barrier_ev": 0.283, "percent_with_a_gap": 100.0}, "partly_crystallised": true, "strongest_bragg_peak_of_the_cations": 0.563, "closest_pair_across_without_hydrogen": {"atoms": "S–N", "angstrom": 2.96}, "hydrogens_on_no_anion": 0, "oxygens_with_two_or_more_hydrogens": 0, "quench_ps": 13.8, "structure_from_learned_potential": {"lattice_angstrom": [[10.97, 0.0, 0.0], [-5.485, 9.5, 0.0], [0.0, 0.0, 23.705]], "sites_fractional": [["W", 0.1779, 0.6831, 0.0624], ["S", 0.8466, 0.3502, 0.9975], ["S", 0.8439, 0.3503, 0.1288], ["W", 0.3458, 0.0174, 0.0624], ["S", 0.0108, 0.6835, 0.9964], ["S", 0.0105, 0.6831, 0.128], ["W", 0.1765, 0.182, 0.0652], ["S", 0.8436, 0.8492, 0.9975], ["S", 0.8452, 0.8497, 0.1292], ["W", 0.3448, 0.5183, 0.0651], ["S", 0.0124, 0.1829, 0.998], ["S", 0.0099, 0.1826, 0.1307], ["W", 0.5127, 0.8496, 0.0625], ["S", 0.1787, 0.5157, 0.9975], ["S", 0.1758, 0.5163, 0.1291], ["W", 0.5117, 0.3502, 0.0646], ["S", 0.1794, 0.0188, 0.9974], ["S", 0.1787, 0.0141, 0.1293], ["W", 0.6772, 0.6824, 0.0638], ["S", 0.3419, 0.3504, 0.0018], ["S", 0.3449, 0.3502, 0.1311], ["W", 0.8449, 0.0165, 0.0635], ["S", 0.5106, 0.681, 0.9977], ["S", 0.5124, 0.6854, 0.1303], ["W", 0.6783, 0.1832, 0.0628], ["S", 0.3452, 0.8494, 0.9967], ["S", 0.3476, 0.8528, 0.1268], ["W", 0.8439, 0.5165, 0.0627], ["S", 0.5114, 0.1847, 0.9972], ["S", 0.5119, 0.1822, 0.1291], ["W", 0.0112, 0.8498, 0.0628], ["S", 0.6757, 0.5156, 0.9975], ["S", 0.6791, 0.5171, 0.1297], ["W", 0.0116, 0.3491, 0.0637], ["S", 0.6788, 0.017, 0.9965], ["S", 0.678, 0.0173, 0.1287], ["Y", 0.5203, 0.2149, 0.6176], ["O", 0.7427, 0.4013, 0.7731], ["O", 0.0272, 0.9179, 0.659], ["O", 0.5811, 0.6872, 0.7138], ["O", 0.043, 0.3972, 0.599], ["Hf", 0.0475, 0.5286, 0.2776], ["Hf", 0.7631, 0.8652, 0.3217], ["Hf", 0.7106, 0.7566, 0.4532], ["N", 0.7042, 0.9459, 0.6588], ["O", 0.7262, 0.18, 0.4203], ["Hf", 0.5832, 0.3804, 0.8198], ["O", 0.6865, 0.5952, 0.8431], ["Y", 0.3356, 0.4596, 0.3753], ["O", 0.0179, 0.1156, 0.6047], ["O", 0.7337, 0.9256, 0.4022], ["Hf", 0.8043, 0.8466, 0.698], ["O", 0.465, 0.4537, 0.7779], ["Y", 0.2536, 0.0472, 0.8414], ["O", 0.8055, 0.0488, 0.29], ["O", 0.4673, 0.1693, 0.8061], ["Y", 0.5633, 0.0444, 0.8333], ["O", 0.8331, 0.7416, 0.3814], ["Y", 0.1135, 0.7997, 0.7061], ["O", 0.9859, 0.2589, 0.3763], ["O", 0.4537, 0.1231, 0.4412], ["Y", 0.4434, 0.4517, 0.6809], ["O", 0.4176, 0.4484, 0.5853], ["O", 0.0779, 0.3326, 0.8554], ["O", 0.3773, 0.2204, 0.6782], ["Hf", 0.2734, 0.3984, 0.8319], ["O", 0.3979, 0.8049, 0.4006], ["O", 0.2143, 0.4866, 0.4439], ["O", 0.2071, 0.6932, 0.5225], ["O", 0.9774, 0.6843, 0.2953], ["Y", 0.1901, 0.3192, 0.5764], ["Y", 0.7746, 0.2113, 0.3268], ["Hf", 0.779, 0.5759, 0.3286], ["O", 0.7871, 0.7715, 0.608], ["Y", 0.3656, 0.8068, 0.3122], ["O", 0.9674, 0.3276, 0.2584], ["O", 0.0384, 0.62, 0.8247], ["O", 0.6487, 0.3422, 0.5388], ["O", 0.12, 0.1957, 0.4941], ["O", 0.5255, 0.8428, 0.7944], ["Y", 0.818, 0.4789, 0.69], ["N", 0.0663, 0.6956, 0.4122], ["O", 0.1976, 0.3287, 0.6752], ["O", 0.5265, 0.0534, 0.3358], ["O", 0.337, 0.1342, 0.5489], ["O", 0.1139, 0.9316, 0.7754], ["O", 0.8427, 0.9302, 0.507], ["O", 0.243, 0.941, 0.3062], ["Y", 0.0459, 0.1911, 0.2981], ["O", 0.2566, 0.5264, 0.7706], ["Hf", 0.9804, 0.659, 0.4935], ["Hf", 0.0529, 0.4965, 0.4051], ["O", 0.4933, 0.994, 0.6114], ["N", 0.2131, 0.7102, 0.2334], ["O", 0.5262, 0.6335, 0.4142], ["N", 0.9293, 0.5753, 0.577], ["Y", 0.3903, 0.1782, 0.3505], ["Y", 0.3222, 0.926, 0.5488], ["O", 0.211, 0.8215, 0.6236], ["N", 0.195, 0.5555, 0.331], ["O", 0.1902, 0.1998, 0.7978], ["Hf", 0.8454, 0.3612, 0.557], ["O", 0.1877, 0.0234, 0.4041], ["Y", 0.3862, 0.6836, 0.4766], ["Y", 0.6605, 0.938, 0.5663], ["Y", 0.9026, 0.1365, 0.4588], ["O", 0.6317, 0.4561, 0.6483], ["Y", 0.9099, 0.7298, 0.8179], ["Hf", 0.5761, 0.6818, 0.8016], ["N", 0.9081, 0.4367, 0.473], ["O", 0.7855, 0.8436, 0.7906], ["O", 0.3473, 0.9198, 0.8673], ["O", 0.0123, 0.9443, 0.8755], ["Y", 0.1617, 0.1187, 0.707], ["Y", 0.9079, 0.3755, 0.8242], ["O", 0.5005, 0.9174, 0.5005], ["N", 0.4127, 0.3426, 0.8844], ["O", 0.301, 0.6175, 0.6479], ["O", 0.5489, 0.7863, 0.288], ["Y", 0.2801, 0.7188, 0.8246], ["Y", 0.4692, 0.8256, 0.6899], ["Y", 0.6482, 0.5601, 0.5674], ["O", 0.7721, 0.617, 0.4823], ["O", 0.7058, 0.6699, 0.283], ["Hf", 0.1287, 0.6216, 0.6007], ["O", 0.9524, 0.3323, 0.7331], ["Y", 0.9451, 0.0808, 0.8175], ["O", 0.3853, 0.3154, 0.4273], ["Y", 0.8761, 0.1688, 0.6616], ["O", 0.9789, 0.9606, 0.3172], ["O", 0.0812, 0.8749, 0.5215], ["O", 0.6192, 0.3815, 0.3546], ["O", 0.0497, 0.5829, 0.6841], ["O", 0.7888, 0.1387, 0.832], ["O", 0.8723, 0.6923, 0.7257], ["O", 0.8882, 0.4464, 0.341], ["Hf", 0.1454, 0.4693, 0.703], ["Y", 0.6671, 0.3468, 0.4466], ["Hf", 0.9703, 0.9243, 0.5766], ["O", 0.7021, 0.3283, 0.8778], ["O", 0.3034, 0.8186, 0.7428], ["O", 0.9383, 0.0585, 0.7258], ["Hf", 0.5355, 0.0049, 0.4212], ["O", 0.4085, 0.6034, 0.8588], ["Hf", 0.0599, 0.845, 0.36], ["O", 0.7534, 0.2818, 0.6371], ["O", 0.8102, 0.1589, 0.5397], ["O", 0.5815, 0.7161, 0.5217], ["Hf", 0.2645, 0.1478, 0.4725], ["O", 0.2746, 0.2785, 0.3161], ["H", 0.2101, 0.927, 0.2677], ["H", 0.5423, 0.7106, 0.2649], ["H", 0.1783, 0.7624, 0.2089], ["H", 0.2693, 0.6845, 0.2066], ["H", 0.9838, 0.9321, 0.9146], ["H", 0.3832, 0.2696, 0.9156], ["H", 0.4623, 0.4336, 0.9075], ["H", 0.6958, 0.3324, 0.9181]]}, "structure_after_r2scan": {"lattice_angstrom": [[10.97, 0.0, 0.0], [-5.485, 9.5, 0.0], [0.0, 0.0, 23.705]], "sites_fractional": [["W", 0.1822, 0.7016, 0.063], ["S", 0.8499, 0.3682, 0.9974], ["S", 0.8494, 0.369, 0.1297], ["W", 0.3494, 0.0353, 0.0633], ["S", 0.0152, 0.7017, 0.9966], ["S", 0.015, 0.7016, 0.129], ["W", 0.1814, 0.2014, 0.0647], ["S", 0.8473, 0.8677, 0.9981], ["S", 0.8494, 0.8682, 0.1302], ["W", 0.3491, 0.5364, 0.0645], ["S", 0.0158, 0.2004, 0.9975], ["S", 0.0149, 0.2013, 0.1308], ["W", 0.5169, 0.8689, 0.0635], ["S", 0.1827, 0.5345, 0.9969], ["S", 0.18, 0.5331, 0.1288], ["W", 0.5158, 0.369, 0.0648], ["S", 0.1833, 0.0367, 0.9974], ["S", 0.1823, 0.0338, 0.1301], ["W", 0.6817, 0.7009, 0.0643], ["S", 0.3475, 0.3701, 0.0003], ["S", 0.3486, 0.3691, 0.1312], ["W", 0.849, 0.0353, 0.0642], ["S", 0.5158, 0.7014, 0.9976], ["S", 0.5161, 0.7029, 0.1307], ["W", 0.6827, 0.2016, 0.0638], ["S", 0.3499, 0.8684, 0.9971], ["S", 0.3507, 0.8702, 0.1284], ["W", 0.8484, 0.5349, 0.0632], ["S", 0.5159, 0.2027, 0.9981], ["S", 0.5157, 0.2011, 0.1303], ["W", 0.0156, 0.8683, 0.0633], ["S", 0.6807, 0.5345, 0.9975], ["S", 0.6833, 0.5351, 0.1306], ["W", 0.0154, 0.3669, 0.0634], ["S", 0.6831, 0.0356, 0.9972], ["S", 0.6825, 0.0354, 0.1303], ["Y", 0.5195, 0.2204, 0.617], ["O", 0.7455, 0.411, 0.7708], ["O", 0.0883, 0.928, 0.6459], ["O", 0.5678, 0.682, 0.7165], ["O", 0.0409, 0.3883, 0.5975], ["Hf", 0.0489, 0.5213, 0.2794], ["Hf", 0.7623, 0.8605, 0.3222], ["Hf", 0.7144, 0.7547, 0.4534], ["N", 0.6892, 0.9402, 0.6585], ["O", 0.7253, 0.1749, 0.4222], ["Hf", 0.5776, 0.3741, 0.8159], ["O", 0.6816, 0.5874, 0.8426], ["Y", 0.3359, 0.4525, 0.3771], ["O", 0.0116, 0.1058, 0.6066], ["O", 0.7329, 0.9215, 0.4021], ["Hf", 0.7745, 0.8313, 0.6986], ["O", 0.4541, 0.4465, 0.7786], ["Y", 0.2492, 0.0491, 0.8377], ["O", 0.8038, 0.0435, 0.2908], ["O", 0.4575, 0.1676, 0.7976], ["Y", 0.5464, 0.031, 0.8175], ["O", 0.832, 0.7359, 0.3813], ["Y", 0.1272, 0.8001, 0.7058], ["O", 0.9841, 0.2519, 0.3772], ["O", 0.4506, 0.1126, 0.4422], ["Y", 0.4349, 0.4524, 0.6801], ["O", 0.4167, 0.4437, 0.5832], ["O", 0.0649, 0.322, 0.8576], ["O", 0.3764, 0.2252, 0.6773], ["Hf", 0.2593, 0.3854, 0.8333], ["O", 0.3993, 0.7961, 0.4027], ["O", 0.2143, 0.4802, 0.4453], ["O", 0.2068, 0.6872, 0.5232], ["O", 0.9771, 0.6778, 0.2952], ["Y", 0.1892, 0.3105, 0.5765], ["Y", 0.7729, 0.2057, 0.3283], ["Hf", 0.7797, 0.5699, 0.3287], ["O", 0.7974, 0.777, 0.6118], ["Y", 0.3644, 0.798, 0.3152], ["O", 0.9685, 0.3217, 0.2581], ["O", 0.0378, 0.6178, 0.8224], ["O", 0.6501, 0.3465, 0.5394], ["O", 0.1205, 0.1896, 0.495], ["O", 0.5158, 0.8224, 0.8096], ["Y", 0.8204, 0.488, 0.6864], ["N", 0.0681, 0.6912, 0.4124], ["O", 0.1893, 0.3192, 0.6753], ["O", 0.5268, 0.0444, 0.3375], ["O", 0.3373, 0.1313, 0.5497], ["O", 0.1124, 0.9286, 0.772], ["O", 0.8462, 0.9274, 0.5059], ["O", 0.2448, 0.9344, 0.3074], ["Y", 0.0461, 0.1853, 0.3004], ["O", 0.2486, 0.5221, 0.7745], ["Hf", 0.9856, 0.6586, 0.4943], ["Hf", 0.0526, 0.4911, 0.4069], ["O", 0.5021, 0.0071, 0.6085], ["N", 0.2126, 0.7041, 0.2344], ["O", 0.5275, 0.6261, 0.4161], ["N", 0.936, 0.5759, 0.5793], ["Y", 0.3898, 0.1707, 0.3514], ["Y", 0.3244, 0.9228, 0.5504], ["O", 0.2502, 0.8053, 0.6292], ["N", 0.1976, 0.5467, 0.3316], ["O", 0.1758, 0.1931, 0.7947], ["Hf", 0.8446, 0.3592, 0.5574], ["O", 0.1848, 0.0176, 0.4037], ["Y", 0.3883, 0.6762, 0.4783], ["Y", 0.6663, 0.9375, 0.5642], ["Y", 0.9042, 0.1333, 0.4597], ["O", 0.6299, 0.4637, 0.6494], ["Y", 0.9049, 0.7246, 0.8129], ["Hf", 0.564, 0.6686, 0.8052], ["N", 0.9069, 0.4336, 0.4736], ["O", 0.7743, 0.8338, 0.7905], ["O", 0.3457, 0.9247, 0.8664], ["O", 0.0081, 0.9414, 0.8719], ["Y", 0.158, 0.1112, 0.7032], ["Y", 0.8983, 0.3678, 0.823], ["O", 0.5002, 0.9102, 0.5017], ["N", 0.4003, 0.3191, 0.8826], ["O", 0.2998, 0.5942, 0.6496], ["O", 0.5477, 0.7798, 0.288], ["Y", 0.2795, 0.715, 0.8289], ["Y", 0.447, 0.8234, 0.6773], ["Y", 0.6493, 0.5601, 0.5674], ["O", 0.7801, 0.6211, 0.4844], ["O", 0.7039, 0.6622, 0.2835], ["Hf", 0.1321, 0.6076, 0.6006], ["O", 0.9496, 0.3159, 0.7354], ["Y", 0.9306, 0.0712, 0.812], ["O", 0.3864, 0.3065, 0.4281], ["Y", 0.8705, 0.1629, 0.6607], ["O", 0.9774, 0.9544, 0.3163], ["O", 0.0901, 0.8752, 0.5198], ["O", 0.6217, 0.3724, 0.3542], ["O", 0.054, 0.5778, 0.6857], ["O", 0.773, 0.1304, 0.8254], ["O", 0.881, 0.704, 0.7203], ["O", 0.8916, 0.441, 0.3421], ["Hf", 0.14, 0.4577, 0.7066], ["Y", 0.6637, 0.3401, 0.4473], ["Hf", 0.9797, 0.9224, 0.5778], ["O", 0.6933, 0.3231, 0.8751], ["O", 0.3279, 0.8408, 0.747], ["O", 0.9284, 0.0377, 0.7206], ["Hf", 0.5364, 0.9977, 0.4222], ["O", 0.3952, 0.5809, 0.8651], ["Hf", 0.0595, 0.839, 0.3601], ["O", 0.7546, 0.2858, 0.6379], ["O", 0.8126, 0.1579, 0.5408], ["O", 0.5869, 0.7149, 0.523], ["Hf", 0.263, 0.1381, 0.473], ["O", 0.2743, 0.2709, 0.3176], ["H", 0.2112, 0.9194, 0.269], ["H", 0.541, 0.6988, 0.2688], ["H", 0.1791, 0.7592, 0.2111], ["H", 0.2779, 0.6883, 0.209], ["H", 0.9775, 0.9288, 0.9106], ["H", 0.3857, 0.2509, 0.9144], ["H", 0.448, 0.4134, 0.9033], ["H", 0.6738, 0.3103, 0.9149]]}, "definitions": "The barrier for holes is the channel's valence edge less the insulator's, and that for electrons is the insulator's conduction edge less the channel's. By our own rule, the glass's valence edge passes over one filled level for every 20 anions, which in oxides usually puts it 0.2 to 0.7 eV under the highest, and with nitrogen can put it further. Its conduction edge passes over up to as many empty levels that are spread over fewer than ten atoms.", "run_times": ["r²SCAN and HSE06 on the channel in our DFT code, 2 runs (3 to 12 atoms): 22 to 28 s each on 16 vCPUs (AMD EPYC, Intel Xeon).", "melt, quench and vibrations of the glass with PET-MAD, 6 runs (97 atoms): 1,439 to 2,413 s each on 4 vCPUs (AMD EPYC).", "r²SCAN relaxation of the glass in our DFT code, 6 runs (97 atoms): 101 to 722 s each on 16 vCPUs (AMD EPYC, Intel Xeon).", "levels of the glass in our DFT code, once with HSE06 and twice with dielectric-dependent PBE0, 6 runs (97 atoms): 387 to 1,169 s each on 16 vCPUs (AMD EPYC, Intel Xeon).", "melt and quench of the film with PET-MAD, 16 runs (122 atoms): 1,320 to 3,031 s each on 4 vCPUs (AMD EPYC).", "relaxation of the sheet on the film with PET-MAD and D3, 16 runs (158 atoms): 363 to 605 s each on 4 vCPUs (AMD EPYC).", "r²SCAN+rVV10 relaxation of the stack in our DFT code, 15 runs (158 atoms): 81 to 156 s each on 16 vCPUs (AMD EPYC, Intel Xeon).", "r²SCAN+rVV10 relaxation of the stack in our DFT code, with no result as it stopped with an error, 2 runs: 309 to 461 s each on 16 vCPUs (AMD EPYC)."]}